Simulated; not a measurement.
{"formula": "In2NpCl6", "space_group": "P4_2/mnm", "property": "magnetic ground state among collinear orders", "method": {"name": "r²SCAN+rVV10", "program": "dft", "known_error": "On compounds of Ce, Yb and the actinides in our tests, it told rightly whether a magnet has a net moment or is an antiferromagnet in 29 of 41, and gave moments to 30 of 43 that have no magnetic order."}, "notes": ["The moments are spins alone, and a site's is that within a sphere whose radius is about 0.4 of its atom's shortest bond.", "The values with spin–orbit coupling rest on a further run, with no atom moved and the spins started along c. All the others leave it out. A small change in an actinide's spin doesn't show that the coupling matters little.", "A partly filled 5f shell has several states in r²SCAN, and a calculation can end in one that is up to 0.1 eV per atom above the lowest, with another gap and another ranking of the magnetic orders.", "The moments on neptunium are the spins alone, without the orbital moment, which opposes the spin and is usually as large or larger. The real moments on neptunium, and their order, may be quite different, or they may vanish.", "r²SCAN puts the filled 5f levels of neptunium too high and the empty ones too low, so the real gap may be much wider than r²SCAN's, as it was by 1.5 to 2 eV in our tests of three dioxides."], "caution": "Some of these results are doubtful; see the notes after them.", "structure": {"cell": {"a": 6.826, "c": 13.416}, "sites": [["In", "4e", 0, 0, 0.3337], ["Np", "2a", 0, 0, 0], ["Cl", "4f", 0.2705, 0.2705, 0], ["Cl", "8j", 0.316, 0.316, 0.3565]], "relaxed_in": "r²SCAN+rVV10", "starting_structure": "a calculated one from the Open Quantum Materials Database"}, "values": {"magnetic_order": "antiferromagnetic", "kind_of_order_is_decided_in_this_method": false, "net_moment_μB_per_formula_unit": 0.0, "site_moments_μB": {"Np": [2.89, -2.89]}, "with_spin_orbit": {"sizes_of_spin_moments_μB": {"Np": 2.74}}, "without_it_on_the_same_k_points": {"sizes_of_spin_moments_μB": {"Np": 2.89}}, "list_of_orders": [{"order": "the ground state's order (spins opposed in all of the Np–Np pairs at 6.83 Å and half at 8.26 Å)", "energy_meV_per_magnetic_atom": -0.7}, {"order": "spins opposed in half of the Np–Np pairs at 6.83 Å and half at 8.26 Å", "energy_meV_per_magnetic_atom": -0.6}, {"order": "spins opposed in none of the Np–Np pairs at 6.83 Å and all at 8.26 Å", "energy_meV_per_magnetic_atom": -0.1}, {"order": "spins opposed in none of the Np–Np pairs at 6.83 Å and half at 8.26 Å", "energy_meV_per_magnetic_atom": -0.1}, {"order": "parallel spins", "energy_meV_per_magnetic_atom": 0}]}, "ground_state": {"method": "r²SCAN+rVV10", "program": "dft", "energy_above_hull_meV_per_atom": 150}, "notes_on_the_results": {"notes": ["By their coarse meshes of k-points, the list's energies can be several meV off.", "The lowest orders that were compared lie within 1 meV per magnetic atom of each other, so in this method the crystal would order only below about 10 K, if at all, unless other pairs of spins couple more strongly.", "The magnetic order is undecided, since the lowest states are too close to rank with confidence. One of them has a net moment of 3.0 μB per formula unit, and the values are for another. Spins are opposed in all of the Np–Np pairs at 6.83 Å and in half at 8.26 Å. The spins form alternating (110) layers, 4.8 Å apart. With its spins parallel, the net moment is 3.00 μB per formula unit, which counts the spin outside the spheres too.", "This is the lowest state found from six collinear starts. The list's distances and energies, per Np, are from rougher runs with fewer k-points, on the structure relaxed from parallel spins. With the full k-points, and relaxed only where that promised a gain, this state lies 0.6 meV per Np below parallel spins. Relaxing this order promised next to no gain, so its structure is the one to which the parallel start relaxed. The gap depends on the order: in r²SCAN+rVV10 and on the same k-points, another state, with a net moment of 3.0 μB per formula unit, has a gap that is 0.17 eV narrower. The list leaves out the state without moments, which lies at +2477."]}}